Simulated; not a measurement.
{"formula": "MoSi2", "space_group": "P6_222", "property": "a dopant's or impurity's charge states, levels and formation energy", "of": {"defect": "interstitial F"}, "series": ["Guests between the atoms in MoSi2 (P6_222)", "F between the atoms in different crystals"], "results": {"r²SCAN": {"method": {"name": "r²SCAN supercell at one k-point, searched from several starting structures in PBEsol, corrected for its size, and set against HSE06's band edges, with the energies of the states that are stable or nearly so from a larger supercell of 162 atoms at four k-points", "program": "VASP 6.6.1 for the supercells and the alignment of the band edges, and our DFT code for the host's permittivities, gap in HSE06 and competing phases, with our own scripts for the search, the relaxations and the size correction", "known_error": "As it's run here, against 10 measured levels of interstitials (all in Si or Ge), this method was 0.08 eV off on average, or 7% of the gap (18% at worst), where guessing mid-gap is 27% off. Any that it didn't find in the gap (2) count as at its edge. That passed our mark. For impurities of all sorts it missed our pass mark in Ge, since it lacked over a fifth of the levels and it often mistook the change from one guest to another: 29 levels were 24% of the gap off on average, and mostly too high. The tests of the method as it's run here weren't blind: the calculation, and our rules for which values count, were refined after results on those cases had been seen, though nothing was fitted to them. Formation energies were checked only for 8 interstitial 3d metals in Si, and were 0.43 eV (16%) from measured ones on average, and mostly too low.", "formation_energies": "They are VASP's, all lowered by 0.01 eV, which is our DFT code's difference from it on single points at a charge of −1, each with its own elements. That is because VASP's PAW files here are lighter."}, "values": {"host_band_gap_in_HSE06_eV": 0.54, "stable_charges": [1, -1], "further_charges_may_be_stable": true, "transition_levels": [{"charges": "+1/-1", "above_valence_band_eV": 0.21, "below_conduction_band_eV": 0.32}], "formation_energy_with_fermi_level_at_valence_band_top_eV": {"+1": 6.17, "0": 6.39, "-1": 6.59}, "formation_energy_with_fermi_level_in_mid_gap_eV": 6.32, "growth_for_these_energies": {"favours_the_defect": "most", "chemical_potentials_from_elements_at_0_K_eV": {"F": -4.11}, "in_equilibrium_with": ["solid Mo₅Si₃ from the Materials Project", "solid SiF₄ from the Materials Project"]}}, "bader_charges": {"method": "Bader's partition of r²SCAN's density in our DFT code, on VASP's structures and spins, in units of e. They are usually much smaller than formal charges.", "doubt": "For this defect, or for many in silicon, our DFT code warned of the partition, or left some electrons in basins without a nucleus. So all these charges may be far off.", "by_the_cell's_charge": {"+1": {"guest": -1.02, "nearest_neighbours": [{"element": "Mo", "count": 1, "mean_charge": 0.29, "in_the_perfect_crystal": 0.18}, {"element": "Si", "count": 2, "mean_charge": 0.28, "in_the_perfect_crystal": -0.09}]}, "−1": {"guest": -0.99, "nearest_neighbours": [{"element": "Si", "count": 1, "mean_charge": 0.34, "in_the_perfect_crystal": -0.09}]}}}, "second_code": {"method": "Our DFT code repeated the stable states in r²SCAN as single points on VASP's structures and spins, with its own PAW files and its own energies of the elements. It then searched each for a lower electronic state, with the spin free and the atoms held. The structures, the band edges, any change in a larger supercell and any hydrogen-like estimate are taken from the first calculation, so those aren't checked.", "levels_above_valence_band": {"(+1/−1)": {"VASP_eV": 0.21, "dft_eV": 0.21, "difference_as_percent_of_the_gap": -0.6}}, "formation_energy_from_the_elements_in_mid_gap": {"VASP_eV": 2.23, "dft_eV": 2.21, "difference_as_percent": -0.7}, "search_by_charge": {"+1": "It found no state more than 0.05 eV lower.", "−1": "It found no state more than 0.05 eV lower."}}}, "HSE06": {"method": {"name": "HSE06 supercell at one k-point, with the atoms relaxed from where r²SCAN left them after a search in PBEsol, and corrected for its size, with r²SCAN's changes of energy in a larger supercell of 162 atoms at four k-points", "program": "Our DFT code, after the semilocal runs in VASP 6.6.1, with our own scripts for the search, the relaxations and the size correction", "known_error": "As it's run here, against 9 measured levels of interstitials (all in Si or Ge), this method was 0.13 eV off on average, or 12% of the gap (28% at worst), where guessing mid-gap is 26% off. Any that it didn't find in the gap (2) count as at its edge. That missed our pass mark, since it lacked over a fifth of the levels. It gave no value for 1 more. For impurities of all sorts it missed our pass mark in Ge, since it lacked over a fifth of the levels and it often mistook the change from one guest to another: 30 levels were 24% of the gap off on average, and mostly too high. The tests of the method as it's run here weren't blind: the calculation, and our rules for which values count, were refined after results on those cases had been seen, though nothing was fitted to them."}, "values": {"host_band_gap_eV": 0.54, "stable_charges": [1, -1], "further_charges_may_be_stable": true, "transition_levels": [{"charges": "+1/-1", "above_valence_band_eV": 0.17, "below_conduction_band_eV": 0.37}]}, "second_code": {"method": "For a random sample, VASP repeated this study in HSE06 with its own PAW files, from the same structures of r²SCAN's, which it relaxed. It shares the host's gap, the step from the supercell's k-point to the valence-band top, the permittivity and r²SCAN's changes in a larger supercell. It tried only the spins that r²SCAN had, and made no search for a lower state.", "levels_above_valence_band": {"(+1/−1)": {"dft_eV": 0.17, "VASP_eV": 0.18, "difference_as_percent_of_the_gap": 1.9}}, "formation_energy_from_the_elements_in_mid_gap": {"dft_eV": 2.41, "VASP_eV": 2.4, "difference_as_percent": -0.7}}}, "DD-RSH-CAM": {"method": {"name": "DD-RSH-CAM supercell at one k-point, with the atoms relaxed from where r²SCAN left them after a search in PBEsol, and corrected for its size, with r²SCAN's changes of energy in a larger supercell of 162 atoms at four k-points", "program": "Our DFT code, after the semilocal runs in VASP 6.6.1, with our own scripts for the search, the relaxations and the size correction", "known_error": "As it's run here, against 9 measured levels of interstitials (all in Si or Ge), this method was 0.23 eV off on average, or 20% of the gap (54% at worst), and mostly too high, where guessing mid-gap is 26% off. Any that it didn't find in the gap (2) count as at its edge. That missed our pass mark, since it lacked over a fifth of the levels. It gave no value for 1 more. For impurities of all sorts it missed our pass mark in Ge, since it lacked over a fifth of the levels and it often mistook the change from one guest to another: 30 levels were 23% of the gap off on average, and mostly too high. The tests of the method as it's run here weren't blind: the calculation, and our rules for which values count, were refined after results on those cases had been seen, though nothing was fitted to them."}, "values": {"host_band_gap_eV": 0.36, "stable_charges": [1, -1], "further_charges_may_be_stable": true, "transition_levels": [{"charges": "+1/-1", "above_valence_band_eV": 0.06, "below_conduction_band_eV": 0.31}]}, "second_code": {"method": "For a random sample, VASP repeated this study in DD-RSH-CAM with its own PAW files, from the same structures of r²SCAN's, which it relaxed. It shares the host's gap, the step from the supercell's k-point to the valence-band top, the permittivity and r²SCAN's changes in a larger supercell. It tried only the spins that r²SCAN had, and made no search for a lower state.", "levels_above_valence_band": {"(+1/−1)": {"dft_eV": 0.06, "VASP_eV": 0.04, "difference_as_percent_of_the_gap": -2.8}}}}}, "agreement": "The functionals r²SCAN, HSE06 and DD-RSH-CAM agree that this defect can turn positive (a donor level) or negative (an acceptor level), and that it is stable at a charge of +1 and −1. A level counts here however deep it is, and needn't dope the crystal. Further charges may be stable in each. The one level that can be compared is (+1/−1): r²SCAN, HSE06 and DD-RSH-CAM put it 39%, 31% and 17% of the way up their gaps, and differ by 22% of the gap. These results aren't independent: the hybrids start from r²SCAN's structures and spins, or from each other's, and try no other charge, and r²SCAN takes HSE06's band edges.", "formation_energy_from_the_elements_in_mid_gap": {"about": "The guest comes from its element at 0 K, and any atom that it replaces returns to its own, so no compound limits their chemical potentials. The Fermi level is in the middle of HSE06's gap, and each method has its own lowest charge there. The elements have r²SCAN's structures and magnetic orders in each method, but for weak moments and moves worth under 0.05 eV, and any change that r²SCAN found in a larger supercell is added in each. Unless it's noted otherwise, the r²SCAN and rev-vdW-DF2 values are VASP's, shifted by our DFT code's difference from it on single points in r²SCAN. The HSE06 value comes from the same code and supercells as its levels, with no dispersion forces. The rev-vdW-DF2 value comes from single points in VASP on r²SCAN's structures and spins, at each charge within 0.5 eV of the lowest in r²SCAN. HSE06's and rev-vdW-DF2's formation energies haven't been checked against measurements.", "r²SCAN": {"program": "VASP, shifted towards our DFT code", "charge": -1, "energy_eV": 2.21}, "HSE06": {"program": "our DFT code", "charge": -1, "energy_eV": 2.41, "by_charge_with_fermi_level_at_valence_band_top_eV": {"+1": 2.34, "−1": 2.68}}, "rev-vdW-DF2": {"program": "VASP, shifted towards our DFT code", "charge": -1, "energy_eV": 2.01}, "agreement": {"on_the_sign": "they agree", "spread_eV": 0.4, "spread_as_percent_of_the_mean_size": 18}}, "explaining_quantities": {"about": "These are for the first supercell, and the charges that came out stable, except those whose energy is only an estimate. Each functional relaxes from the last one's structure, and stops once it's predicted to gain under 8 meV more (16 in r²SCAN, after its first step), so distances may be a few hundredths of an Å off its own minimum, or still the last one's. One k-point can split bonds that should be equal, by as much as 6% for a soft centre in a narrow gap, and so a splitting of that size doesn't show a real distortion. A guest's move off its site may be false too. Orbitals are Kohn–Sham ones at the supercell's one k-point, which misses the band edges, and count from that functional's own valence-band top with no correction for the cell's charge, so they aren't transition levels. The nearest atoms needn't all be bonded.", "host_band_edges_on_r²SCAN's_structure_with_the_mean_potentials_aligned": {"r²SCAN": {"valence_band_top_eV": 0.0, "conduction_band_bottom_eV": 0.16}, "HSE06": {"valence_band_top_eV": -0.21, "conduction_band_bottom_eV": 0.32}}, "host_static_permittivity_in_r²SCAN_principal_values": [47.0, 55.0, 55.0], "r²SCAN": {"moments_and_shares": "within VASP's atomic spheres", "by_charge": {"+1": {"no_atom_moved_in_this_functional": true, "nearest_atoms_Å": {"Si": [1.75, 1.84, 2.5], "Mo": [2.03]}, "largest_move_of_a_host_atom_Å": 0.56, "the_cell's_moment_μB": 0, "highest_filled_orbital": {"eV": -0.37, "percent_on_the_guest": 0}, "lowest_empty_orbital": {"eV": 0.22, "percent_on_the_guest": 3}}, "-1": {"nearest_atoms_Å": {"Si": [1.7, 2.33], "Mo": [2.13, 2.21]}, "largest_move_of_a_host_atom_Å": 0.57, "the_cell's_moment_μB": 0, "highest_filled_orbital": {"eV": -0.29, "percent_on_the_guest": 1}, "lowest_empty_orbital": {"eV": 0.53, "percent_on_the_guest": 0}}}}, "HSE06": {"moments_and_shares": "Hirshfeld's and Voronoi's, in our DFT code", "by_charge": {"+1": {"nearest_atoms_Å": {"Si": [1.75, 1.83, 2.5], "Mo": [2.02]}, "largest_move_of_a_host_atom_Å": 0.55, "the_cell's_moment_μB": 0, "highest_filled_orbital": {"eV": -0.4, "percent_on_the_guest": 0}, "lowest_empty_orbital": {"eV": 0.65, "percent_on_the_guest": 3}}, "-1": {"nearest_atoms_Å": {"Si": [1.68, 2.33], "Mo": [2.13, 2.23]}, "largest_move_of_a_host_atom_Å": 0.56, "the_cell's_moment_μB": 0, "highest_filled_orbital": {"eV": -0.33, "percent_on_the_guest": 2}, "lowest_empty_orbital": {"eV": 0.9, "percent_on_the_guest": 0}}}}, "DD-RSH-CAM": {"moments_and_shares": "Hirshfeld's and Voronoi's, in our DFT code", "by_charge": {"+1": {"nearest_atoms_Å": {"Si": [1.74, 1.83, 2.5], "Mo": [2.02]}, "largest_move_of_a_host_atom_Å": 0.55, "the_cell's_moment_μB": 0, "highest_filled_orbital": {"eV": -0.4, "percent_on_the_guest": 0}, "lowest_empty_orbital": {"eV": 0.42, "percent_on_the_guest": 3}}, "-1": {"nearest_atoms_Å": {"Si": [1.66, 2.34], "Mo": [2.12, 2.23]}, "largest_move_of_a_host_atom_Å": 0.55, "the_cell's_moment_μB": 0, "highest_filled_orbital": {"eV": -0.33, "percent_on_the_guest": 2}, "lowest_empty_orbital": {"eV": 0.71, "percent_on_the_guest": 0}}}}}, "structure": {"host": {"relaxed_in": "r²SCAN", "relaxed_by": "our DFT code", "cell": {"a": 4.584, "c": 6.577}, "sites": [["Mo", "3c", 0.5, 0, 0], ["Si", "6i", 0.1639, 0.3278, 0]], "starting_structure": "a calculated one from the Materials Project"}, "defect_in_r²SCAN": {"supercell_vectors_Å": [[0.0, -7.94, -6.577], [0.0, -7.94, 6.577], [-9.168, 0.0, -6.577]], "the_16_nearest_atoms_from_the_guest_by_charge_Å": {"+1": [["Si", -1.23, 0.8, 0.97], ["Si", 0.27, -0.19, -1.81], ["Mo", 1.63, -0.89, 0.83], ["Si", -0.88, -2.22, 0.72], ["Si", 1.48, 1.91, 0.73], ["Si", -1.95, -1.43, -1.47], ["Mo", -2.05, 1.23, -1.56], ["Si", 0.31, 2.48, -1.47], ["Mo", 0.31, 1.2, 2.9], ["Mo", 0.32, -2.77, -1.49], ["Mo", 2.57, 1.16, -1.49], ["Si", 0.27, -1.45, 2.87], ["Si", 2.59, -1.44, -1.47], ["Mo", -3.14, -0.78, 0.72], ["Mo", -0.85, 3.2, 0.72], ["Si", -2.0, -0.2, 2.98]], "-1": [["Si", 0.03, 1.26, -1.13], ["Mo", -1.3, 0.21, 1.67], ["Mo", 0.03, -2.05, -0.85], ["Si", 1.22, -1.27, 1.53], ["Si", 1.14, 1.56, 1.52], ["Si", 2.32, -0.6, -0.77], ["Si", -2.35, -0.53, -0.75], ["Si", -1.14, -2.41, 1.43], ["Mo", 1.17, 0.16, -2.97], ["Mo", -2.3, 2.15, -0.76], ["Mo", 2.29, 2.19, -0.72], ["Si", -1.14, 2.75, 1.45], ["Si", -1.17, -1.19, -2.91], ["Si", -0.02, 3.58, -0.7], ["Si", -1.25, 1.52, -3.07], ["Mo", 3.42, 0.14, 1.43]]}}}, "notes": {"on all the methods": ["Charges from +1 to −1 were calculated, in a supercell of 72 atoms whose images lie 10.3 Å apart. There, at one mean-value k-point, away from Γ, VASP relaxed 52 defect structures with PBEsol, and then, with r²SCAN, the best at each charge that the defect held. A relaxation stops, often at its first step in the second functional, once it is predicted to gain under 4 meV more in the first or 8 meV in the second (16 after its first step), and that gain is counted. One that runs out of steps may have up to 50 meV left. The size correction (after Kumagai and Oba) uses a static permittivity of 47 to 55 by axis. That permittivity may not be converged. Of the structures in PBEsol, 36 began from random places, at charges of +1, 0 and −1, and four of these came to no usable end. Where PBEsol left other forms near the best there, the lowest few were relaxed in r²SCAN too. Last, three in PBEsol began from the best structure of a nearby charge. That stage found no clearly lower state that is counted.", "Only its likeliest places and some random ones were calculated, so a lower one may have been missed.", "A guest that takes a host atom's site, and leaves that atom between the others, can count as this defect too, but the search often misses such forms. The values aren't compared with those of the two as separate defects, which may cost less.", "Only the nearest neighbours are listed, so longer bonds may be left out.", "Every value leaves out spin–orbit coupling, which in r²SCAN hardly changes the host's gap.", "The host was relaxed with its symmetry kept. On a coarser k-mesh that both codes took, VASP's gap with the supercell's PAW files differs from our DFT code's in HSE06 by +0.002 eV (+0.4%), and in DD-RSH-CAM by −0.005 eV (−1.4%).", "DD-RSH-CAM's share of exact exchange comes from the electronic permittivity in r²SCAN, and wasn't made self-consistent. Fitted to the screening in the random-phase approximation on r²SCAN's bands, its inverse range is 1.50 Å⁻¹.", "The search can still miss a lower structure. In 91 settled defects of a random sample, twelve further random starting structures at each charge that they held lowered the least energy at some Fermi level by over 0.1 eV in 11, in r²SCAN's first supercell. The median of those falls was 0.4 eV (17% of the gap), and the largest 1.9 eV. Counting unstable charges too, 27 of 424 states fell by over 0.1 eV. This record's values include no such further random structures.", "To scale any error here, 0.1 eV is 19% of this crystal's gap in HSE06. The tests and other runs of ours that the methods' notes cite mostly used earlier builds of the programs."], "on r²SCAN": ["Aligned by the mean electrostatic potential, HSE06's valence-band top lies 0.21 eV below r²SCAN's, and its conduction-band bottom 0.16 eV above r²SCAN's, whose gap is 0.16 eV with the supercell's settings. Unless it is said below, a deep level stays put while those edges move, so its depth changes by that edge's shift.", "With r²SCAN, VASP also relaxed the states that are stable or nearly so in a larger supercell, of 162 atoms whose images lie 13.2 Å apart, and corrected them likewise. That changed their energies by +0.07 eV at +1, +0.03 eV at 0 and −0.05 eV at −1. In that cell they and the perfect crystal were last relaxed with four k-points in place of one, which by itself changed their energies by up to 0.02 eV. The results include those changes, while the structures and the relaxation that follows a capture are the first cell's. Any other charge takes the change of the nearest one that was repeated. Counting from the valence-band top, the first cell alone gave (+1/0) at 0.27 eV; (0/−1) at 0.28 eV.", "The level (+1/−1) takes more than one electron at once, but there the charge 0 lies 0.01 eV higher, so near that a negative U isn't shown.", "At a charge of −1, it has 1 Si at 1.70 Å. At a charge of +1, it has 2 Si at 1.75 to 1.84 Å and 1 Mo at 2.03 Å.", "From its element at 0 K, whatever else that would form, it costs 4.11 eV less.", "At a charge of 0 the defect can capture an electron from the conduction-band bottom, which frees 0.34 eV. Its luminescence isn't settled, since in one parabola the forces would account for under half of the relaxation within the cell (as where a bond forms or breaks, or more rarely where one k-point sets the two states' unlike orientations apart in energy). The atoms then move, by 7.8 amu^½ Å in mass-weighted distance. Any error in HSE06's gap passes into these energies. This capture is at the level (0/−1), 0.20 eV above the valence-band top and 0.34 eV below the conduction-band bottom. That isn't among the levels above, since the state at a charge of 0 misses being stable by 0.01 eV where it comes nearest. In that state, with one unpaired electron and 43% of the atoms' spin on one Mo, it has 2 Si at 1.75 to 1.83 Å and 1 Mo at 2.08 Å.", "F₂ is taken as no richer than at 1000 K and 1 bar, and all else is at 0 K.", "The chemical potentials rest on energies at 0 K in r²SCAN, by our DFT code, of the elements, the host and any competing phases, each relaxed within its symmetry and searched for lower magnetic states in small cells. Those phases were picked from lists of known and predicted crystals by earlier calculations and learned potentials' estimates, so one may have been missed. Unmeasured cells that seem to be only the host with a little of the guest weren't counted.", "The potentials depend on a compound that is made of molecules, and is counted as a solid at 0 K. If it's a gas in a real growth, the defect's cost could differ by an eV or more."], "on HSE06": ["Our DFT code then relaxed the perfect cell and three of the defect's structures in HSE06, on the same lattice. The perfect cell's atoms hardly moved. The valence-band top and the gap of 0.54 eV are HSE06's by our DFT code for the crystal's own cell, whose atoms were relaxed likewise, but on a k-mesh and with its symmetry kept. That hardly changed the gap.", "At each structure's end our DFT code searched for a lower electronic state, with the net spin free. The atoms were held in that search, so it can miss a state that is lower only once they have moved. For the states that count it found none more than 0.03 eV lower.", "With r²SCAN, VASP also relaxed the states that are stable or nearly so in a larger supercell, of 162 atoms whose images lie 13.2 Å apart, and corrected them likewise. That changed their energies by +0.07 eV at +1, +0.03 eV at 0 and −0.05 eV at −1. In that cell they and the perfect crystal were last relaxed with four k-points in place of one, which by itself changed their energies by up to 0.02 eV. HSE06 wasn't run in that cell, and its energies at those charges are given the same changes. Any other charge takes the change of the nearest one that was repeated.", "As the Fermi level rises through the gap, the defect's charge goes from +1 to −1. (+1/−1) lies 0.17 eV above the valence-band top and 0.37 eV below the conduction-band bottom. It takes more than one electron at once, but there the charge 0 lies 0.02 eV higher, so near that a negative U isn't shown.", "Counting from the valence-band top, the study from r²SCAN's energies, in the same gap, has (+1/−1) at 0.21 eV.", "At a charge of −1, it has 1 Si at 1.68 Å. At a charge of +1, it has 2 Si at 1.75 to 1.83 Å and 1 Mo at 2.02 Å.", "The defect's own relaxation in HSE06 gained 0.02 eV at +1, 0.02 eV at 0 and 0.02 eV at −1."], "on DD-RSH-CAM": ["Our DFT code then relaxed the perfect cell and three of the defect's structures in DD-RSH-CAM, on the same lattice. The perfect cell's atoms hardly moved. The valence-band top and the gap of 0.36 eV are DD-RSH-CAM's by our DFT code for the crystal's own cell, whose atoms were relaxed likewise, but on a k-mesh and with its symmetry kept. That hardly changed the gap. DD-RSH-CAM's share of exact exchange falls from 100% at short range to 4% at long range, which is the inverse of the crystal's electronic permittivity, and is half way between at 0.3 Å. Where a band edge is made of d levels whose shell isn't full, DD-RSH-CAM's gap can be far too wide: by 1 to 3 eV in the monoxides from MnO to NiO (Liu et al., 2020, J. Phys.: Condens. Matter 32, 015502). In our tests it is 0.7 eV too wide in TiO₂, whose shell is empty, and in LiCoO₂, whose cobalt has no moment, it is 6.5 eV where HSE06 gives 4.2.", "At each structure's end our DFT code searched for a lower electronic state, with the net spin free. The atoms were held in that search, so it can miss a state that is lower only once they have moved. For the states that count it found none more than 0.03 eV lower.", "With r²SCAN, VASP also relaxed the states that are stable or nearly so in a larger supercell, of 162 atoms whose images lie 13.2 Å apart, and corrected them likewise. That changed their energies by +0.07 eV at +1, +0.03 eV at 0 and −0.05 eV at −1. In that cell they and the perfect crystal were last relaxed with four k-points in place of one, which by itself changed their energies by up to 0.02 eV. DD-RSH-CAM wasn't run in that cell, and its energies at those charges are given the same changes. Any other charge takes the change of the nearest one that was repeated.", "As the Fermi level rises through the gap, the defect's charge goes from +1 to −1. (+1/−1) lies 0.06 eV above the valence-band top and 0.31 eV below the conduction-band bottom. It takes more than one electron at once, but there the charge 0 lies 0.02 eV higher, so near that a negative U isn't shown.", "Counting from the valence-band top, the study from r²SCAN's energies, in HSE06's gap of 0.5 eV, has (+1/−1) at 0.21 eV. That puts (+1/−1) 0.32 eV below HSE06's conduction-band bottom.", "At a charge of −1, it has 1 Si at 1.66 Å. At a charge of +1, it has 2 Si at 1.74 to 1.83 Å and 1 Mo at 2.02 Å.", "The defect's own relaxation in DD-RSH-CAM gained 0.02 eV at +1, 0.03 eV at 0 and 0.03 eV at −1.", "The level (+1/−1) lies so near the valence-band top that the charge +1 may not be stable."]}, "run_times": ["HSE06 single point, with a search for lower states, in our DFT code (72 atoms): 1,556 s on 8 vCPUs (Intel Xeon).", "HSE06 relaxation, with a search for lower states, in our DFT code, 4 runs (72 to 73 atoms): 222 to 965 s each on 8 vCPUs (Intel Xeon).", "HSE06 band edges of the host in our DFT code, 2 runs (9 atoms): 14 to 22 s each on 16 vCPUs (Intel Xeon).", "HSE06 relaxation of the host's own cell in our DFT code (9 atoms): 14 s on 8 vCPUs (AMD EPYC).", "DD-RSH-CAM single point, with a search for lower states, in our DFT code (72 atoms): 1,546 s on 8 vCPUs (Intel Xeon).", "DD-RSH-CAM relaxation, with a search for lower states, in our DFT code, 4 runs (72 to 73 atoms): 224 to 1,530 s each on 8 vCPUs (Intel Xeon).", "DD-RSH-CAM band edges of the host in our DFT code, 2 runs (9 atoms): 29 to 32 s each on 16 vCPUs (Intel Xeon).", "DD-RSH-CAM relaxation of the host's own cell in our DFT code (9 atoms): 30 s on 8 vCPUs (Intel Xeon).", "HSE06 single point of a reference in our DFT code (2 atoms): 5 s on 8 vCPUs (AMD EPYC).", "r²SCAN single point, with a search for lower states, in our DFT code, 3 runs (72 to 73 atoms): 72 to 313 s each on 8 vCPUs (Intel Xeon).", "r²SCAN single point of a reference in our DFT code (2 atoms): 5 s on 8 vCPUs (AMD EPYC)."]}